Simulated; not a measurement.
{"material": "Ba on CdTe(001)", "family": "semiconductors under one contact", "design": {"semiconductor": "CdTe", "face": "(001)", "contact": "Ba"}, "name": "Ba on CdTe(001)", "semiconductor": "CdTe", "semiconductor_face": "(001)", "contact": "Ba", "contact_structure": "bcc", "contact_space_group": "Im-3m", "spin": "none, so any magnetic order is left out", "terminating_element": null, "segregated_element": null, "method": "Periodic cells of alternating semiconductor and contact, each with two interfaces and its own orientation of the contact, which takes the strain. The learned potential PET-MAD chose each cell's endings and arrangement. Our DFT code then relaxed all but the semiconductor's middle in r²SCAN (PAW, 480 eV). A barrier joins r²SCAN's Fermi level to the bulk's HSE06 band edges through the electrostatic potential in that middle, with spin–orbit coupling in the valence edge. It and the interface energy are means of the cell's two interfaces. The interface energy is against the bulk semiconductor and the strained contact, whose strain energy is the learned potential's, at the chemical potentials given, which are in the middle of any range that is left free, and against the pure element for any added atoms. That with no reservoir has each cell at the potentials that favour it least, of those that the two crystals allow. A relaxation has settled once its forces are under 0.12 eV/Å and the next step promises under 0.03 eV, or once they are under 0.35 eV/Å and two steps have gained under 0.03 eV.", "check_against_measurements": {"summary": "The calculated electron barriers were compared with 84 published values, for cleanly laid metals and a few silicides on 16 semiconductors, and their difference between two semiconductors under one contact was 0.42 eV off (root mean square), or 0.38 eV without two partly finished cases. Diamond, SiC, GaN and ZnO were then set aside, as their barriers had been 0.6 to 1.2 eV off in separate checks of changing the contact, and on the other eleven it was 0.30 eV off, against 0.58 eV for predicting none, with barriers that were 0.16 eV too low on average, and nearly 0.4 eV on ZnS, ZnTe and CdTe. The difference between two contacts on one III–V crystal was worse than predicting none, and so was that between two nitrides or other such compounds on Si or Ge. On Ge, counting a later comparison, six of the seven contacts that were calculated under 0.35 eV measure 0.49 to 0.60. The ordered alloys, InAs, GaSb, AlSb, AlP, BP, BAs, BeTe, CdSe, the polar faces of CdS, compound contacts on any of these but Si and Ge, hole barriers, interface energies and the effect of changing the face are unchecked.", "properties": {"electron barrier": {"bar": "missed, with an error in a change of 0.42 eV, against a bar of 0.40 and 1.50 for predicting no change, once two partly finished cases are counted", "least_change_taken_as_resolved": "0.45 eV"}}, "failed": {"a barrier's change between two contacts on one III–V crystal": "an error in a change of 0.22 eV, against a bar of 0.40 and 0.17 for predicting no change", "a barrier's change between two nitrides or other such compounds on Si or Ge": "an error in a change of 0.36 eV, against a bar of 0.40 and 0.26 for predicting no change"}}, "notes": ["every interface is clean and at 0 K; the search lets the outer 3 to 4 Å of each crystal mix, which for a reactive metal can take up most or all of the contact, as that may be only 11 Å thick", "the search is short and can miss the lowest arrangement, and the barriers have no image lowering or band bending", "the k-mesh is shifted to leave out the zone's centre, so states at a band's very edge aren't sampled; a negative barrier means that the Fermi level lies in the band, and its size is rough", "VASP supplied the band edges' small steps from the k-mesh to the true extrema, and the spin–orbit shift"], "caution": "Some of these results are doubtful; see the notes after them.", "electron_barrier_eV": -0.6, "hole_barrier_eV": 1.84, "hse06_band_gap_eV": 1.24, "interface_energy_J_per_m2": -3.79, "interface_energy_with_no_reservoir_J_per_m2": -3.45, "values_are": "means over the cells", "cells_without_a_result": 0, "barrier_standard_error_eV": 0.18, "barrier_standard_error_is": "from the difference between a cell's two interfaces", "chemical_potentials_against_the_elements_eV": {"Cd": -0.57, "Te": -0.57, "Ba": 0.0}, "cells": [{"contact_face": "(100)", "contact_strains_percent": [2.4, 2.4], "area_angstrom2": 107.6, "formula": "Ba21Cd35Te43", "electron_barrier_eV": -0.6, "hole_barrier_eV": 1.84, "interface_energy_J_per_m2": -3.79, "rough_electron_barriers_at_the_semiconductors_upper_and_lower_faces_from_the_field_in_its_middle_eV": [-0.42, -0.79], "k_mesh": [4, 4, 1], "largest_force_eV_per_angstrom": 0.045, "relaxation_settled": true, "thickest_mixed_layer_angstrom": 7.0, "contact_atoms": 21, "contact_atoms_over_3.6_angstrom_from_the_semiconductors": 1, "structure_from_the_learned_potential": {"lattice_angstrom": [[4.639, 9.278, 0.0], [-9.278, 4.639, 0.0], [-2.554, -4.375, 35.15]], "species": ["Te", "Te", "Te", "Cd", "Cd", "Cd", "Ba", "Ba", "Te", "Te", "Te", "Cd", "Cd", "Ba", "Ba", "Ba", "Ba", "Ba", "Te", "Te", "Te", "Te", "Te", "Cd", "Cd", "Cd", "Cd", "Cd", "Te", "Te", "Te", "Te", "Te", "Cd", "Cd", "Cd", "Cd", "Cd", "Te", "Te", "Te", "Te", "Te", "Cd", "Cd", "Cd", "Cd", "Cd", "Te", "Te", "Te", "Te", "Te", "Cd", "Cd", "Cd", "Cd", "Cd", "Te", "Te", "Te", "Te", "Te", "Cd", "Cd", "Cd", "Cd", "Cd", "Te", "Te", "Te", "Te", "Te", "Ba", "Ba", "Cd", "Ba", "Cd", "Ba", "Cd", "Te", "Te", "Te", "Ba", "Cd", "Ba", "Cd", "Te", "Ba", "Ba", "Ba", "Ba", "Te", "Te", "Te", "Ba", "Ba", "Ba", "Ba"], "cartesian_positions_angstrom": [[-3.399, 2.912, -15.784], [-5.693, 10.039, -15.652], [-1.138, 7.434, -15.745], [-7.715, 5.334, -14.635], [-6.688, 7.552, -12.754], [-1.552, 6.211, -12.573], [-3.589, 2.617, -12.476], [-5.605, 11.106, -12.451], [-0.586, 0.804, -12.494], [-2.305, 11.57, -12.477], [0.642, 8.19, -12.176], [0.071, 3.852, -11.996], [-4.342, 6.324, -11.905], [-7.121, 4.819, -10.175], [-2.111, 9.109, -10.084], [2.349, 9.259, -9.402], [-2.23, 4.763, -9.276], [2.181, 4.592, -9.224], [-4.572, 11.518, -8.559], [-4.663, 2.385, -8.546], [-4.649, 6.994, -8.369], [-0.021, 2.259, -8.179], [0.012, 7.041, -8.075], [2.503, 6.964, -6.462], [-2.468, 2.315, -6.478], [-2.418, 7.003, -6.45], [-2.282, 11.595, -6.594], [-6.897, 6.909, -6.467], [2.32, 9.278, -4.92], [-2.32, 4.639, -4.92], [-2.32, 9.278, -4.92], [-6.959, 4.639, -4.92], [-6.959, 9.278, -4.92], [-4.639, 9.278, -3.28], [0.0, 0.0, -3.28], [0.0, 4.639, -3.28], [0.0, 9.278, -3.28], [-4.639, 4.639, -3.28], [-4.639, 11.598, -1.64], [0.0, 2.32, -1.64], [0.0, 6.959, -1.64], [0.0, 11.598, -1.64], [-4.639, 6.959, -1.64], [-2.32, 6.959, 0.0], [-2.32, 11.598, 0.0], [-6.959, 6.959, 0.0], [2.32, 6.959, 0.0], [-2.32, 2.32, 0.0], [-2.32, 9.278, 1.64], [-6.959, 4.639, 1.64], [-6.959, 9.278, 1.64], [2.32, 9.278, 1.64], [-2.32, 4.639, 1.64], [0.0, 4.639, 3.28], [0.0, 9.278, 3.28], [-4.639, 4.639, 3.28], [-4.639, 9.278, 3.28], [0.0, 0.0, 3.28], [0.0, 6.959, 4.92], [0.0, 11.598, 4.92], [-4.639, 6.959, 4.92], [-4.639, 11.598, 4.92], [0.0, 2.32, 4.92], [-6.905, 6.908, 6.552], [2.363, 6.96, 6.534], [-2.279, 2.355, 6.468], [-2.363, 6.942, 6.51], [-2.401, 11.636, 6.524], [-6.943, 9.29, 8.228], [-2.28, 9.277, 8.213], [-2.277, 4.621, 8.285], [-7.066, 4.627, 8.315], [2.34, 9.32, 8.477], [-0.029, 11.733, 9.22], [-0.054, 6.907, 9.481], [-4.544, 9.196, 10.09], [0.158, 2.379, 9.635], [-4.917, 12.22, 10.136], [-4.896, 6.544, 12.473], [3.388, 5.609, 12.363], [-3.972, 3.1, 12.504], [-1.281, 7.938, 12.513], [-8.346, 5.383, 12.588], [2.132, 9.134, 12.726], [-1.299, 4.679, 12.065], [-2.637, 11.207, 12.738], [-8.066, 8.563, 13.117], [-0.152, 4.307, 16.062], [-1.307, 7.732, 15.928], [3.263, 5.439, 15.992], [-3.657, 3.139, 15.979], [0.976, 0.893, 16.028], [2.172, 8.929, 16.122], [-2.565, 11.256, 16.151], [-4.8, 6.639, 15.919], [-4.724, 6.457, 19.369], [-0.421, 4.387, 19.615], [-2.335, 11.358, 19.592], [2.17, 9.057, 19.566]]}, "structure_relaxed_in_r2scan": {"lattice_angstrom": [[4.639, 9.278, 0.0], [-9.278, 4.639, 0.0], [-2.522, -4.569, 35.28]], "species": ["Te", "Te", "Te", "Cd", "Cd", "Cd", "Ba", "Ba", "Te", "Te", "Te", "Cd", "Cd", "Ba", "Ba", "Ba", "Ba", "Ba", "Te", "Te", "Te", "Te", "Te", "Cd", "Cd", "Cd", "Cd", "Cd", "Te", "Te", "Te", "Te", "Te", "Cd", "Cd", "Cd", "Cd", "Cd", "Te", "Te", "Te", "Te", "Te", "Cd", "Cd", "Cd", "Cd", "Cd", "Te", "Te", "Te", "Te", "Te", "Cd", "Cd", "Cd", "Cd", "Cd", "Te", "Te", "Te", "Te", "Te", "Cd", "Cd", "Cd", "Cd", "Cd", "Te", "Te", "Te", "Te", "Te", "Ba", "Ba", "Cd", "Ba", "Cd", "Ba", "Cd", "Te", "Te", "Te", "Ba", "Cd", "Ba", "Cd", "Te", "Ba", "Ba", "Ba", "Ba", "Te", "Te", "Te", "Ba", "Ba", "Ba", "Ba"], "cartesian_positions_angstrom": [[-3.453, 3.065, -15.844], [-5.734, 10.21, -15.849], [-1.174, 7.662, -15.851], [-7.864, 5.565, -14.727], [-6.642, 7.522, -12.783], [-1.586, 6.106, -12.531], [-3.608, 2.682, -12.54], [-5.636, 11.022, -12.602], [-0.643, 0.812, -12.447], [-2.32, 11.537, -12.521], [0.65, 8.107, -12.183], [0.131, 3.831, -12.156], [-4.313, 6.497, -11.752], [-7.127, 4.751, -10.22], [-2.116, 9.098, -10.163], [2.339, 9.234, -9.421], [-2.225, 4.711, -9.305], [2.224, 4.542, -9.304], [-4.582, 11.512, -8.508], [-4.644, 2.355, -8.497], [-4.652, 6.933, -8.354], [-0.001, 2.242, -8.15], [0.009, 6.995, -8.096], [2.464, 6.952, -6.512], [-2.425, 2.317, -6.512], [-2.407, 7.002, -6.502], [-2.296, 11.595, -6.648], [-6.891, 6.909, -6.5], [2.32, 9.278, -4.92], [-2.32, 4.639, -4.92], [-2.32, 9.278, -4.92], [-6.959, 4.639, -4.92], [-6.959, 9.278, -4.92], [-4.639, 9.278, -3.28], [0.0, 0.0, -3.28], [0.0, 4.639, -3.28], [0.0, 9.278, -3.28], [-4.639, 4.639, -3.28], [-4.639, 11.598, -1.64], [0.0, 2.32, -1.64], [0.0, 6.959, -1.64], [0.0, 11.598, -1.64], [-4.639, 6.959, -1.64], [-2.32, 6.959, 0.0], [-2.32, 11.598, 0.0], [-6.959, 6.959, 0.0], [2.32, 6.959, 0.0], [-2.32, 2.32, 0.0], [-2.32, 9.278, 1.64], [-6.959, 4.639, 1.64], [-6.959, 9.278, 1.64], [2.32, 9.278, 1.64], [-2.32, 4.639, 1.64], [0.0, 4.639, 3.28], [0.0, 9.278, 3.28], [-4.639, 4.639, 3.28], [-4.639, 9.278, 3.28], [0.0, 0.0, 3.28], [0.0, 6.959, 4.92], [0.0, 11.598, 4.92], [-4.639, 6.959, 4.92], [-4.639, 11.598, 4.92], [0.0, 2.32, 4.92], [-6.9, 6.947, 6.575], [2.36, 6.989, 6.566], [-2.286, 2.328, 6.512], [-2.359, 6.941, 6.545], [-2.409, 11.614, 6.549], [-6.897, 9.31, 8.215], [-2.294, 9.258, 8.217], [-2.269, 4.626, 8.288], [-7.078, 4.649, 8.251], [2.364, 9.335, 8.459], [-0.065, 11.748, 9.248], [-0.002, 6.899, 9.544], [-4.568, 9.265, 10.181], [0.166, 2.4, 9.672], [-4.769, 12.197, 10.11], [-4.843, 6.538, 12.519], [3.266, 5.701, 12.426], [-3.944, 3.069, 12.501], [-1.311, 7.89, 12.557], [-8.365, 5.248, 12.517], [2.122, 9.092, 12.764], [-1.1, 4.692, 12.27], [-2.652, 11.149, 12.812], [-7.873, 8.347, 13.259], [-0.232, 4.301, 16.049], [-1.323, 7.74, 16.015], [3.24, 5.394, 16.046], [-3.672, 3.125, 16.017], [0.98, 0.856, 16.007], [2.151, 8.91, 16.143], [-2.576, 11.242, 16.229], [-4.786, 6.604, 15.955], [-4.752, 6.46, 19.409], [-0.396, 4.33, 19.646], [-2.34, 11.346, 19.746], [2.191, 9.113, 19.602]]}}], "notes_on_the_results": {"notes": ["in cell 1 the two interfaces together are rich in the semiconductor's anions, as the search could choose among a face's endings and add atoms; a real contact with fewer to draw on could have another barrier", "at electron barriers under 0.12 eV the Fermi level is inside r²SCAN's own conduction band, whose electrons may hold the barrier up", "in its cell the two crystals have mixed, so the interface isn't abrupt: the barrier there is that of the mixed layer found, and not of the contact's own crystal and face, and the interface energy includes the heat of that reaction, as far as this thin cell and short search let it go", "the search could add or remove atoms at the chemical potentials given, as if from a reservoir, and the interface energy includes what that gained; had the two crystals been their only source, with pure elements left over, the same cells would give −3.45 J/m², or less if those elements reacted in turn", "the calculated gap is 0.2 to 0.4 eV narrower than the measured one"]}, "run_times": ["structure search with the learned potential PET-MAD (99 atoms): 441 s on 16 vCPUs (Intel Xeon).", "r²SCAN relaxation in our DFT code (99 atoms): 196 s on 16 vCPUs (AMD EPYC).", "r²SCAN single point in our DFT code (99 atoms): 536 s on 60 vCPUs (Intel Xeon)."]}